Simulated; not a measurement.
{"formula": "Ca2MgAu4Al3", "space_group": "P-4m2", "property": "orbital make-up of the electronic states", "method": {"name": "r²SCAN, with Löwdin's projections of the states", "program": "our DFT code", "known_error": "In our tests on 61 crystals, our DFT code and VASP agreed within 0.05 eV on a centre and 1 point on a share nine times in ten, but another choice of orbitals often changes a share by 10 to 60% of itself, and typically moves a centre by 0.1 eV, or by 0.3 for an early metal's d and 0.7 for a metal's p."}, "notes": ["Our DFT code projects the states on free atoms' orbitals, made orthogonal by Löwdin's method, and our own script averages over energy, so counts and shares are approximate.", "A shell's centre is the mean energy of the middle 80% of its filled states, over all its element's atoms, and its marks are the means around their 10% and 90% points. Its count includes its share of the bonds, so a formally empty shell has one too.", "Energies are from the Fermi level, and states are counted down to −12 eV, or −17 for Al 3p. A shell may have gaps between its marks, so its centre is a mean and needn't be a level. Weight in a distant band can pull a mark far out, and the centre too.", "Densities of states are of both spins, and are converged to about 5%, except beside narrow peaks and in dips. Those at the Fermi level are averaged over about 0.1 eV, so beside a steep edge they take in its tail.", "The rest of the states lies in shells that aren't named, such as most elements' outer s, or in no orbital, as between the atoms. Most metals' empty p shells aren't projected on, so their neighbours' counts and shares take in part of that weight.", "The empty d shell of Ca is projected on for the shares, and not for the counts.", "The d shell of Ca is wide enough to take in part of the neighbours' states, so its weight at the Fermi level can be too high.", "These states are calculated without spin–orbit coupling, which would split Au 5d."], "structure": {"cell": {"a": 4.428, "c": 10.564}, "sites": [["Ca", "2g", 0, 0.5, 0.2592], ["Mg", "1a", 0, 0, 0], ["Au", "1c", 0.5, 0.5, 0.5], ["Au", "1d", 0, 0, 0.5], ["Au", "2g", 0, 0.5, 0.8608], ["Al", "1b", 0.5, 0.5, 0], ["Al", "2g", 0, 0.5, 0.6245]], "relaxed_in": "r²SCAN", "starting_structure": "a calculated one from the Alexandria database"}, "values": {"filled_shells": {"Au 5d": {"electrons_per_atom": 9.7, "centre_eV": -5.37, "lower_mark_eV": -6.4, "upper_mark_eV": -4.4}, "Al 3p": {"electrons_per_atom": 2.8, "centre_eV": -3.02, "lower_mark_eV": -6.5, "upper_mark_eV": -0.3}}, "states_at_the_fermi_level_per_eV_per_atom": 0.49, "mean_states_per_eV_per_atom_in_ranges_from_the_fermi_level": {"−1.5 to 0 eV": 0.39, "−0.3 to 0 eV": 0.48, "0 to 0.3 eV": 0.44, "0 to 1.5 eV": 0.39}, "shares_at_the_fermi_level_percent": {"Al 3p": 44, "Ca 3d": 22, "Au 5d": 8, "the rest": 26}, "states_at_the_fermi_level_per_eV_per_atom_of_its_element": {"Ca 3d": 0.54, "Au 5d": 0.095, "Al 3p": 0.72}}, "ground_state": {"method": "r²SCAN", "program": "our DFT code", "energy_above_hull_meV_per_atom": 28, "magnetic_order": "none"}, "notes_on_the_results": {"notes": ["Within 1.5 eV of the Fermi level the density of states, per eV and atom and averaged over about 0.1 eV, is highest (0.49) at the Fermi level. Within 1.5 eV of the Fermi level it is lowest (0.31) at +1.40 eV."]}, "run_times": {"this_property": ["Our DFT code, r²SCAN single point with density of states, 2 runs (10 atoms, 256 k-points, 1,575-point k-mesh for the density of states): 25 to 26 s each on 16 vCPUs (AMD EPYC).", "Of these, the runs added for the analysis of the shells (methods run: r²SCAN) used 6.9 vCPU-minutes.", "Of these, the runs added for the analysis of the Fermi level (methods run: r²SCAN) used 6.7 vCPU-minutes.", "A calculation may also rest on runs that weren't added for it."]}}